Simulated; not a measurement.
{"material": "amorphous Si₀.₈Ti₀.₂O₁.₇₁N₀.₁₉ on 4H-SiC", "family": "amorphous insulators on GaN and silicon carbide", "design": {"channel": "4H-SiC", "host": "Si", "guest": "Ti", "share": 0.2, "nitrogen": 0.1}, "what": "one periodic stack of amorphous Si₀.₈Ti₀.₂O₁.₇₁N₀.₁₉ and 4H-SiC(0001), with two interfaces", "formula": "Ti7C120H24N8O70Si148", "method": "Quenched from the melt with the learned potential PET-MAD, and partly relaxed in r²SCAN with the channel's inner planes held. The barriers use this stack's line-up, HSE06 edges for the channel, and dielectric-dependent PBE0 edges for the vibrating glass. The channel is two mirrored halves, whose backs are capped with hydrogen and face each other across a gap.", "check_against_measurements": {"summary": "Barriers for holes were compared with 18 photoemission values from three groups, mostly of simple oxides on GaN. A change of insulator within one group's values was 0.63 eV off, against 1.03 eV for predicting no change, but among the metal oxides alone it was hardly better than predicting no change. Barriers for electrons failed the same check (1.6 eV off, no better than no change), and oxynitrides, the interface's own dipole and the other properties are unchecked.", "properties": {"barrier for holes": {"bar": "missed, with an error in a change of 0.63 eV, where 0.5 was allowed and predicting no change gives 1.03", "least_change_taken_as_resolved": "0.65 eV"}}, "failed": {"barrier for electrons": "an error in a change of 1.63 eV, against a bar of 0.50 and 1.60 for predicting no change"}}, "known_limit": "Against 12 measured cases on GaN and SiC, ten of this method's conduction edges were within about 0.8 eV, as often high as low. MgO's was about 3 eV too low, and that of an oxide of Al and Ti 1.5 eV too high. So a change in the barrier for electrons between insulators was no better than predicting none.", "caveats": ["By our own rule, a cell is partly crystallised if its cations' strongest Bragg peak is over half a perfect crystal's. Glassy ones have 0.15 to 0.4 of it, and some lie between.", "The hybrid's gaps of these glasses can miss those of real films by about 2 eV either way. Silica's is 9.9 eV against a measured 8.9 (Afanas'ev and Stesmans, 2000), and MgO's barriers on GaN are 2.3 eV for holes and 0.1 for electrons, against a measured 1.2 and 2.8 (Supardan and colleagues, 2019)."], "against_photoemission": "This very pair wasn't compared. In the check's SiO₂ on 4H-SiC, the insulator's conduction edge over the channel's valence edge is 0.13 eV above one group's measured value, and the barrier for holes is 0.88 eV above one group's measured value. Nitrogen moves the valence edge, and this design may miss by another amount.", "quench_ps": 13.8, "partly_crystallised": false, "strongest_bragg_peak_of_the_cations": 0.319, "barriers_ev": {"electrons": 1.511, "holes": 2.222}, "r2scan_gap_at_one_k_point_ev": 2.471, "largest_force_left_ev_angstrom": 0.089, "structure_from_learned_potential": {"lattice_angstrom": [[9.228, 5.328, 0.0], [-9.228, 5.328, 0.0], [0.0, 0.0, 44.786]], "sites_fractional": [["Si", 0.0012, 0.5091, 0.6105], ["Si", 0.1631, 0.8378, 0.6109], ["Si", 0.9956, 0.0011, 0.6108], ["Si", 0.1616, 0.334, 0.6117], ["Si", 0.3356, 0.6647, 0.6104], ["Si", 0.3309, 0.1676, 0.6134], ["Si", 0.496, 0.5, 0.6117], ["Si", 0.6641, 0.8354, 0.6099], ["Si", 0.4871, 0.9873, 0.6134], ["Si", 0.6677, 0.3401, 0.6143], ["Si", 0.8255, 0.6656, 0.6104], ["Si", 0.8334, 0.1737, 0.6123], ["C", 0.1701, 0.6725, 0.5977], ["C", 0.3312, 0.0028, 0.5981], ["C", 0.1652, 0.1685, 0.5985], ["C", 0.328, 0.4957, 0.5972], ["C", 0.498, 0.8325, 0.5959], ["C", 0.499, 0.3333, 0.599], ["C", 0.6614, 0.6672, 0.5969], ["C", 0.8311, 0.0047, 0.5977], ["C", 0.6599, 0.1651, 0.6015], ["C", 0.831, 0.5009, 0.5972], ["C", 0.9947, 0.8331, 0.5976], ["C", 0.9989, 0.3382, 0.5976], ["Si", 0.1676, 0.668, 0.5555], ["Si", 0.3336, 0.0009, 0.5558], ["Si", 0.167, 0.1674, 0.5558], ["Si", 0.3322, 0.4988, 0.5553], ["Si", 0.4995, 0.8334, 0.5549], ["Si", 0.5, 0.3329, 0.5563], ["Si", 0.6654, 0.6665, 0.5552], ["Si", 0.8328, 0.0011, 0.5555], ["Si", 0.6649, 0.1663, 0.557], ["Si", 0.8324, 0.4996, 0.5554], ["Si", 0.999, 0.8332, 0.5554], ["Si", 0.0001, 0.3342, 0.5555], ["C", 0.1667, 0.5, 0.5417], ["C", 0.3333, 0.8333, 0.5417], ["C", 0.1667, 1.0, 0.5417], ["C", 0.3333, 0.3333, 0.5417], ["C", 0.5, 0.6667, 0.5417], ["C", 0.5, 0.1667, 0.5417], ["C", 0.6667, 0.5, 0.5417], ["C", 0.8333, 0.8333, 0.5417], ["C", 0.6667, 1.0, 0.5417], ["C", 0.8333, 0.3333, 0.5417], ["C", 0.0, 0.6667, 0.5417], ["C", 0.0, 0.1667, 0.5417], ["Si", 0.1667, 0.5, 0.4994], ["Si", 0.3333, 0.8333, 0.4994], ["Si", 0.1667, 1.0, 0.4994], ["Si", 0.3333, 0.3333, 0.4994], ["Si", 0.5, 0.6667, 0.4994], ["Si", 0.5, 0.1667, 0.4994], ["Si", 0.6667, 0.5, 0.4994], ["Si", 0.8333, 0.8333, 0.4994], ["Si", 0.6667, 1.0, 0.4994], ["Si", 0.8333, 0.3333, 0.4994], ["Si", 0.0, 0.6667, 0.4994], ["Si", 0.0, 0.1667, 0.4994], ["C", 0.1667, 0.6667, 0.4854], ["C", 0.3333, 0.0, 0.4854], ["C", 0.1667, 0.1667, 0.4854], ["C", 0.3333, 0.5, 0.4854], ["C", 0.5, 0.8333, 0.4854], ["C", 0.5, 0.3333, 0.4854], ["C", 0.6667, 0.6667, 0.4854], ["C", 0.8333, 0.0, 0.4854], ["C", 0.6667, 0.1667, 0.4854], ["C", 0.8333, 0.5, 0.4854], ["C", 0.0, 0.8333, 0.4854], ["C", 0.0, 0.3333, 0.4854], ["Si", 0.1667, 0.6667, 0.4432], ["Si", 0.3333, 0.0, 0.4432], ["Si", 0.1667, 0.1667, 0.4432], ["Si", 0.3333, 0.5, 0.4432], ["Si", 0.5, 0.8333, 0.4432], ["Si", 0.5, 0.3333, 0.4432], ["Si", 0.6667, 0.6667, 0.4432], ["Si", 0.8333, 0.0, 0.4432], ["Si", 0.6667, 0.1667, 0.4432], ["Si", 0.8333, 0.5, 0.4432], ["Si", 0.0, 0.8333, 0.4432], ["Si", 0.0, 0.3333, 0.4432], ["C", 1.0, 0.5, 0.4293], ["C", 0.1667, 0.8333, 0.4293], ["C", 0.0, 0.0, 0.4293], ["C", 0.1667, 0.3333, 0.4293], ["C", 0.3333, 0.6667, 0.4293], ["C", 0.3333, 0.1667, 0.4293], ["C", 0.5, 0.5, 0.4293], ["C", 0.6667, 0.8333, 0.4293], ["C", 0.5, 1.0, 0.4293], ["C", 0.6667, 0.3333, 0.4293], ["C", 0.8333, 0.6667, 0.4293], ["C", 0.8333, 0.1667, 0.4293], ["Si", 1.0, 0.5, 0.387], ["Si", 0.1667, 0.8333, 0.387], ["Si", 0.0, 0.0, 0.387], ["Si", 0.1667, 0.3333, 0.387], ["Si", 0.3333, 0.6667, 0.387], ["Si", 0.3333, 0.1667, 0.387], ["Si", 0.5, 0.5, 0.387], ["Si", 0.6667, 0.8333, 0.387], ["Si", 0.5, 1.0, 0.387], ["Si", 0.6667, 0.3333, 0.387], ["Si", 0.8333, 0.6667, 0.387], ["Si", 0.8333, 0.1667, 0.387], ["C", 0.1667, 0.6667, 0.3729], ["C", 0.3333, 0.0, 0.3729], ["C", 0.1667, 0.1667, 0.3729], ["C", 0.3333, 0.5, 0.3729], ["C", 0.5, 0.8333, 0.3729], ["C", 0.5, 0.3333, 0.3729], ["C", 0.6667, 0.6667, 0.3729], ["C", 0.8333, 0.0, 0.3729], ["C", 0.6667, 0.1667, 0.3729], ["C", 0.8333, 0.5, 0.3729], ["C", 0.0, 0.8333, 0.3729], ["C", 0.0, 0.3333, 0.3729], ["H", 0.1667, 0.6667, 0.349], ["H", 0.3333, 0.0, 0.349], ["H", 0.1667, 0.1667, 0.349], ["H", 0.3333, 0.5, 0.349], ["H", 0.5, 0.8333, 0.349], ["H", 0.5, 0.3333, 0.349], ["H", 0.6667, 0.6667, 0.349], ["H", 0.8333, 0.0, 0.349], ["H", 0.6667, 0.1667, 0.349], ["H", 0.8333, 0.5, 0.349], ["H", 0.0, 0.8333, 0.349], ["H", 0.0, 0.3333, 0.349], ["Si", 0.9972, 0.4969, 0.9993], ["Si", 0.1536, 0.8295, 0.9949], ["Si", 0.9919, 0.9999, 1.0], ["Si", 0.1679, 0.3402, 0.0006], ["Si", 0.3346, 0.672, 0.9982], ["Si", 0.3349, 0.1726, 0.9972], ["Si", 0.5037, 0.5021, 0.9998], ["Si", 0.6634, 0.8306, 0.0027], ["Si", 0.5034, 0.9989, 0.9988], ["Si", 0.6669, 0.33, 0.0016], ["Si", 0.8319, 0.6605, 0.0009], ["Si", 0.8353, 0.1683, 0.0027], ["C", 0.1641, 0.6686, 0.0114], ["C", 0.3291, 0.9982, 0.0093], ["C", 0.1653, 0.1676, 0.0122], ["C", 0.337, 0.5051, 0.0133], ["C", 0.498, 0.8332, 0.0148], ["C", 0.4997, 0.3333, 0.0136], ["C", 0.6688, 0.666, 0.0149], ["C", 0.8298, 0.9991, 0.0155], ["C", 0.6655, 0.1645, 0.0156], ["C", 0.8329, 0.4974, 0.0147], ["C", 0.9964, 0.8335, 0.0129], ["C", 0.0009, 0.3353, 0.0154], ["Si", 0.1664, 0.6677, 0.055], ["Si", 0.3319, 0.9992, 0.0545], ["Si", 0.1667, 0.1668, 0.0555], ["Si", 0.3342, 0.5015, 0.0558], ["Si", 0.4993, 0.8334, 0.0565], ["Si", 0.4995, 0.3329, 0.056], ["Si", 0.6671, 0.6662, 0.0567], ["Si", 0.8328, 0.9998, 0.0571], ["Si", 0.6662, 0.1659, 0.0569], ["Si", 0.8334, 0.4994, 0.0566], ["Si", 1.0, 0.8335, 0.0557], ["Si", 0.0003, 0.3342, 0.0568], ["C", 0.1667, 0.5, 0.0702], ["C", 0.3333, 0.8333, 0.0702], ["C", 0.1667, 1.0, 0.0702], ["C", 0.3333, 0.3333, 0.0702], ["C", 0.5, 0.6667, 0.0702], ["C", 0.5, 0.1667, 0.0702], ["C", 0.6667, 0.5, 0.0702], ["C", 0.8333, 0.8333, 0.0702], ["C", 0.6667, 1.0, 0.0702], ["C", 0.8333, 0.3333, 0.0702], ["C", 0.0, 0.6667, 0.0702], ["C", 0.0, 0.1667, 0.0702], ["Si", 0.1667, 0.5, 0.1124], ["Si", 0.3333, 0.8333, 0.1124], ["Si", 0.1667, 1.0, 0.1124], ["Si", 0.3333, 0.3333, 0.1124], ["Si", 0.5, 0.6667, 0.1124], ["Si", 0.5, 0.1667, 0.1124], ["Si", 0.6667, 0.5, 0.1124], ["Si", 0.8333, 0.8333, 0.1124], ["Si", 0.6667, 1.0, 0.1124], ["Si", 0.8333, 0.3333, 0.1124], ["Si", 0.0, 0.6667, 0.1124], ["Si", 0.0, 0.1667, 0.1124], ["C", 0.1667, 0.6667, 0.1265], ["C", 0.3333, 0.0, 0.1265], ["C", 0.1667, 0.1667, 0.1265], ["C", 0.3333, 0.5, 0.1265], ["C", 0.5, 0.8333, 0.1265], ["C", 0.5, 0.3333, 0.1265], ["C", 0.6667, 0.6667, 0.1265], ["C", 0.8333, 0.0, 0.1265], ["C", 0.6667, 0.1667, 0.1265], ["C", 0.8333, 0.5, 0.1265], ["C", 0.0, 0.8333, 0.1265], ["C", 0.0, 0.3333, 0.1265], ["Si", 0.1667, 0.6667, 0.1687], ["Si", 0.3333, 0.0, 0.1687], ["Si", 0.1667, 0.1667, 0.1687], ["Si", 0.3333, 0.5, 0.1687], ["Si", 0.5, 0.8333, 0.1687], ["Si", 0.5, 0.3333, 0.1687], ["Si", 0.6667, 0.6667, 0.1687], ["Si", 0.8333, 0.0, 0.1687], ["Si", 0.6667, 0.1667, 0.1687], ["Si", 0.8333, 0.5, 0.1687], ["Si", 0.0, 0.8333, 0.1687], ["Si", 0.0, 0.3333, 0.1687], ["C", 1.0, 0.5, 0.1826], ["C", 0.1667, 0.8333, 0.1826], ["C", 0.0, 0.0, 0.1826], ["C", 0.1667, 0.3333, 0.1826], ["C", 0.3333, 0.6667, 0.1826], ["C", 0.3333, 0.1667, 0.1826], ["C", 0.5, 0.5, 0.1826], ["C", 0.6667, 0.8333, 0.1826], ["C", 0.5, 1.0, 0.1826], ["C", 0.6667, 0.3333, 0.1826], ["C", 0.8333, 0.6667, 0.1826], ["C", 0.8333, 0.1667, 0.1826], ["Si", 1.0, 0.5, 0.2249], ["Si", 0.1667, 0.8333, 0.2249], ["Si", 0.0, 0.0, 0.2249], ["Si", 0.1667, 0.3333, 0.2249], ["Si", 0.3333, 0.6667, 0.2249], ["Si", 0.3333, 0.1667, 0.2249], ["Si", 0.5, 0.5, 0.2249], ["Si", 0.6667, 0.8333, 0.2249], ["Si", 0.5, 1.0, 0.2249], ["Si", 0.6667, 0.3333, 0.2249], ["Si", 0.8333, 0.6667, 0.2249], ["Si", 0.8333, 0.1667, 0.2249], ["C", 0.1667, 0.6667, 0.239], ["C", 0.3333, 0.0, 0.239], ["C", 0.1667, 0.1667, 0.239], ["C", 0.3333, 0.5, 0.239], ["C", 0.5, 0.8333, 0.239], ["C", 0.5, 0.3333, 0.239], ["C", 0.6667, 0.6667, 0.239], ["C", 0.8333, 0.0, 0.239], ["C", 0.6667, 0.1667, 0.239], ["C", 0.8333, 0.5, 0.239], ["C", 0.0, 0.8333, 0.239], ["C", 0.0, 0.3333, 0.239], ["H", 0.1667, 0.6667, 0.2628], ["H", 0.3333, 0.0, 0.2628], ["H", 0.1667, 0.1667, 0.2628], ["H", 0.3333, 0.5, 0.2628], ["H", 0.5, 0.8333, 0.2628], ["H", 0.5, 0.3333, 0.2628], ["H", 0.6667, 0.6667, 0.2628], ["H", 0.8333, 0.0, 0.2628], ["H", 0.6667, 0.1667, 0.2628], ["H", 0.8333, 0.5, 0.2628], ["H", 0.0, 0.8333, 0.2628], ["H", 0.0, 0.3333, 0.2628], ["Si", 0.5046, 0.4878, 0.7846], ["O", 0.8031, 0.6532, 0.6463], ["O", 0.104, 0.2044, 0.8654], ["O", 0.1638, 0.8557, 0.6471], ["O", 0.7772, 0.4397, 0.8792], ["Si", 0.3064, 0.1257, 0.6868], ["Si", 0.6832, 0.1724, 0.9511], ["O", 0.9911, 0.4864, 0.9629], ["O", 0.1057, 0.7813, 0.8121], ["O", 0.5375, 0.1723, 0.8724], ["O", 0.6732, 0.3082, 0.9654], ["O", 0.3698, 0.5142, 0.7777], ["Si", 0.6481, 0.2999, 0.8953], ["O", 0.1374, 0.4384, 0.9032], ["O", 0.3446, 0.0007, 0.6943], ["O", 0.1335, 0.5299, 0.8027], ["Ti", 0.5613, 0.843, 0.7366], ["O", 0.8549, 0.8569, 0.6923], ["O", 0.5956, 0.9717, 0.8139], ["O", 0.8654, 0.8182, 0.8003], ["O", 0.7057, 0.2499, 0.8292], ["O", 0.4779, 0.3411, 0.8019], ["O", 0.6881, 0.3739, 0.6509], ["O", 0.169, 0.3663, 0.9649], ["O", 0.5372, 0.6879, 0.9168], ["Si", 0.5562, 0.3813, 0.7206], ["O", 0.9702, 0.1493, 0.6929], ["O", 0.5052, 0.918, 0.901], ["O", 0.9598, 0.9945, 0.9638], ["N", 0.3956, 0.2852, 0.7037], ["O", 0.506, 0.7955, 0.6976], ["Si", 0.2171, 0.9521, 0.8202], ["Si", 0.1505, 0.6616, 0.8243], ["Si", 0.9846, 0.0113, 0.6822], ["O", 0.2018, 0.7112, 0.6872], ["Si", 0.7834, 0.659, 0.816], ["O", 0.9505, 0.811, 0.7466], ["Si", 0.6744, 0.0428, 0.896], ["O", 0.3286, 0.7583, 0.8254], ["N", 0.7129, 0.2039, 0.9138], ["Si", 0.1433, 0.2877, 0.8973], ["N", 0.4468, 0.9245, 0.6503], ["Si", 0.8545, 0.8669, 0.7664], ["O", 0.0464, 0.5957, 0.8537], ["O", 0.3453, 0.2001, 0.9609], ["Si", 0.9556, 0.7344, 0.9369], ["O", 0.8302, 0.6393, 0.9639], ["O", 0.0998, 0.311, 0.7713], ["Si", 0.0384, 0.5721, 0.6823], ["Si", 0.7614, 0.5254, 0.6709], ["Si", 0.9157, 0.5995, 0.8724], ["N", 0.5388, 0.0079, 0.9609], ["Si", 0.887, 0.0644, 0.9419], ["O", 0.3432, 0.5185, 0.703], ["Si", 0.432, 0.885, 0.8012], ["O", 0.6068, 0.2035, 0.7723], ["O", 0.745, 0.0696, 0.8631], ["N", 0.8402, 0.1734, 0.9637], ["O", 0.2634, 0.9583, 0.8555], ["O", 0.1498, 0.3331, 0.6505], ["Si", 0.9952, 0.2809, 0.6716], ["O", 0.3154, 0.0926, 0.9078], ["Si", 0.7302, 0.1119, 0.829], ["O", 0.353, 0.235, 0.8558], ["Si", 0.2108, 0.2146, 0.8386], ["O", 0.3621, 0.6556, 0.6465], ["Si", 0.6871, 0.1971, 0.7423], ["O", 0.3533, 0.7035, 0.9619], ["O", 0.2355, 0.3573, 0.8217], ["O", 0.6542, 0.8159, 0.9658], ["O", 0.5687, 0.4658, 0.752], ["O", 0.0098, 0.5326, 0.6462], ["Ti", 0.8153, 0.7174, 0.7186], ["O", 0.8596, 0.2081, 0.6484], ["N", 0.0074, 0.1873, 0.9201], ["O", 0.8533, 0.2533, 0.7524], ["O", 0.8735, 0.1625, 0.8084], ["O", 0.8442, 0.6734, 0.8504], ["N", 0.9026, 0.5938, 0.6952], ["O", 0.4865, 0.4941, 0.6475], ["O", 0.2999, 0.3259, 0.9112], ["Ti", 0.6437, 0.3287, 0.8019], ["O", 0.7414, 0.9722, 0.9203], ["Ti", 0.0396, 0.3699, 0.9391], ["O", 0.1368, 0.0446, 0.6953], ["Si", 0.4989, 0.8019, 0.6622], ["O", 0.5282, 0.516, 0.9639], ["O", 0.9174, 0.0387, 0.7635], ["Si", 0.21, 0.4355, 0.7935], ["O", 0.3237, 0.1657, 0.6502], ["O", 0.9822, 0.666, 0.9059], ["O", 0.651, 0.8384, 0.6464], ["O", 0.6333, 0.0362, 0.7302], ["O", 0.6456, 0.5244, 0.6971], ["Si", 0.3639, 0.107, 0.8733], ["Si", 0.2871, 0.8687, 0.6707], ["O", 0.6527, 0.2994, 0.7202], ["Ti", 0.6584, 0.674, 0.9401], ["O", 0.1593, 0.0688, 0.8175], ["Si", 0.9317, 0.19, 0.7739], ["O", 0.6149, 0.615, 0.8075], ["O", 0.8471, 0.7864, 0.9228], ["O", 0.789, 0.5207, 0.8008], ["O", 0.3611, 0.9925, 0.8003], ["N", 0.6972, 0.7805, 0.7455], ["O", 0.4399, 0.8228, 0.7686], ["Si", 0.378, 0.246, 0.9261], ["O", 0.0234, 0.4157, 0.6922], ["Ti", 0.5056, 0.8302, 0.9371], ["Ti", 0.3457, 0.412, 0.6779], ["O", 0.9897, 0.0082, 0.6464], ["O", 0.5504, 0.3451, 0.9161], ["O", 0.1053, 0.8132, 0.958]]}, "structure_after_r2scan": {"lattice_angstrom": [[9.228, 5.328, 0.0], [-9.228, 5.328, 0.0], [0.0, 0.0, 44.786]], "sites_fractional": [["Si", 0.0037, 0.5087, 0.6107], ["Si", 0.1652, 0.8371, 0.6112], ["Si", 0.9979, 0.0012, 0.6111], ["Si", 0.164, 0.3335, 0.6119], ["Si", 0.338, 0.6648, 0.6107], ["Si", 0.3336, 0.1669, 0.6134], ["Si", 0.4982, 0.4996, 0.6122], ["Si", 0.6668, 0.8356, 0.6102], ["Si", 0.4899, 0.9874, 0.6138], ["Si", 0.67, 0.3397, 0.6143], ["Si", 0.8279, 0.6654, 0.6108], ["Si", 0.8359, 0.174, 0.6125], ["C", 0.1719, 0.6722, 0.5979], ["C", 0.3331, 0.0021, 0.5983], ["C", 0.1674, 0.1681, 0.5987], ["C", 0.3303, 0.4958, 0.5975], ["C", 0.5004, 0.8328, 0.5962], ["C", 0.5011, 0.3332, 0.5992], ["C", 0.6638, 0.6673, 0.5973], ["C", 0.8335, 0.0049, 0.5979], ["C", 0.6623, 0.1652, 0.6016], ["C", 0.8337, 0.5011, 0.5974], ["C", 0.9967, 0.8332, 0.598], ["C", 0.0014, 0.3383, 0.5978], ["Si", 0.1681, 0.6679, 0.5556], ["Si", 0.334, 0.0008, 0.556], ["Si", 0.1674, 0.1674, 0.556], ["Si", 0.3325, 0.4987, 0.5555], ["Si", 0.4999, 0.8333, 0.5551], ["Si", 0.5004, 0.3329, 0.5564], ["Si", 0.6656, 0.6664, 0.5555], ["Si", 0.8331, 0.001, 0.5557], ["Si", 0.6651, 0.166, 0.557], ["Si", 0.8329, 0.4997, 0.5556], ["Si", 0.9992, 0.833, 0.5557], ["Si", 0.0006, 0.3342, 0.5556], ["C", 0.1667, 0.5, 0.5417], ["C", 0.3333, 0.8333, 0.5417], ["C", 0.1667, 1.0, 0.5417], ["C", 0.3333, 0.3333, 0.5417], ["C", 0.5, 0.6667, 0.5417], ["C", 0.5, 0.1667, 0.5417], ["C", 0.6667, 0.5, 0.5417], ["C", 0.8333, 0.8333, 0.5417], ["C", 0.6667, 1.0, 0.5417], ["C", 0.8333, 0.3333, 0.5417], ["C", 0.0, 0.6667, 0.5417], ["C", 0.0, 0.1667, 0.5417], ["Si", 0.1667, 0.5, 0.4994], ["Si", 0.3333, 0.8333, 0.4994], ["Si", 0.1667, 1.0, 0.4994], ["Si", 0.3333, 0.3333, 0.4994], ["Si", 0.5, 0.6667, 0.4994], ["Si", 0.5, 0.1667, 0.4994], ["Si", 0.6667, 0.5, 0.4994], ["Si", 0.8333, 0.8333, 0.4994], ["Si", 0.6667, 1.0, 0.4994], ["Si", 0.8333, 0.3333, 0.4994], ["Si", 0.0, 0.6667, 0.4994], ["Si", 0.0, 0.1667, 0.4994], ["C", 0.1667, 0.6667, 0.4854], ["C", 0.3333, 0.0, 0.4854], ["C", 0.1667, 0.1667, 0.4854], ["C", 0.3333, 0.5, 0.4854], ["C", 0.5, 0.8333, 0.4854], ["C", 0.5, 0.3333, 0.4854], ["C", 0.6667, 0.6667, 0.4854], ["C", 0.8333, 0.0, 0.4854], ["C", 0.6667, 0.1667, 0.4854], ["C", 0.8333, 0.5, 0.4854], ["C", 0.0, 0.8333, 0.4854], ["C", 0.0, 0.3333, 0.4854], ["Si", 0.1667, 0.6667, 0.4432], ["Si", 0.3333, 0.0, 0.4432], ["Si", 0.1667, 0.1667, 0.4432], ["Si", 0.3333, 0.5, 0.4432], ["Si", 0.5, 0.8333, 0.4432], ["Si", 0.5, 0.3333, 0.4432], ["Si", 0.6667, 0.6667, 0.4432], ["Si", 0.8333, 0.0, 0.4432], ["Si", 0.6667, 0.1667, 0.4432], ["Si", 0.8333, 0.5, 0.4432], ["Si", 0.0, 0.8333, 0.4432], ["Si", 0.0, 0.3333, 0.4432], ["C", 1.0, 0.5, 0.4293], ["C", 0.1667, 0.8333, 0.4293], ["C", 0.0, 0.0, 0.4293], ["C", 0.1667, 0.3333, 0.4293], ["C", 0.3333, 0.6667, 0.4293], ["C", 0.3333, 0.1667, 0.4293], ["C", 0.5, 0.5, 0.4293], ["C", 0.6667, 0.8333, 0.4293], ["C", 0.5, 1.0, 0.4293], ["C", 0.6667, 0.3333, 0.4293], ["C", 0.8333, 0.6667, 0.4293], ["C", 0.8333, 0.1667, 0.4293], ["Si", 1.0, 0.5, 0.387], ["Si", 0.1667, 0.8333, 0.387], ["Si", 0.0, 0.0, 0.387], ["Si", 0.1667, 0.3333, 0.387], ["Si", 0.3333, 0.6667, 0.387], ["Si", 0.3333, 0.1667, 0.387], ["Si", 0.5, 0.5, 0.387], ["Si", 0.6667, 0.8333, 0.387], ["Si", 0.5, 1.0, 0.387], ["Si", 0.6667, 0.3333, 0.387], ["Si", 0.8333, 0.6667, 0.387], ["Si", 0.8333, 0.1667, 0.387], ["C", 0.1667, 0.6667, 0.3729], ["C", 0.3333, 0.0, 0.3729], ["C", 0.1667, 0.1667, 0.3729], ["C", 0.3333, 0.5, 0.3729], ["C", 0.5, 0.8333, 0.3729], ["C", 0.5, 0.3333, 0.3729], ["C", 0.6667, 0.6667, 0.3729], ["C", 0.8333, 0.0, 0.3729], ["C", 0.6667, 0.1667, 0.3729], ["C", 0.8333, 0.5, 0.3729], ["C", 0.0, 0.8333, 0.3729], ["C", 0.0, 0.3333, 0.3729], ["H", 0.1667, 0.6667, 0.349], ["H", 0.3333, 0.0, 0.349], ["H", 0.1667, 0.1667, 0.349], ["H", 0.3333, 0.5, 0.349], ["H", 0.5, 0.8333, 0.349], ["H", 0.5, 0.3333, 0.349], ["H", 0.6667, 0.6667, 0.349], ["H", 0.8333, 0.0, 0.349], ["H", 0.6667, 0.1667, 0.349], ["H", 0.8333, 0.5, 0.349], ["H", 0.0, 0.8333, 0.349], ["H", 0.0, 0.3333, 0.349], ["Si", 0.9978, 0.4953, 0.9993], ["Si", 0.1545, 0.8281, 0.9955], ["Si", 0.9926, 0.9982, 0.0002], ["Si", 0.1684, 0.3381, 0.0006], ["Si", 0.3349, 0.6707, 0.9983], ["Si", 0.3352, 0.1698, 0.9974], ["Si", 0.5041, 0.5, 0.9997], ["Si", 0.6634, 0.8283, 0.0026], ["Si", 0.5038, 0.9973, 0.9988], ["Si", 0.6671, 0.3285, 0.0015], ["Si", 0.8323, 0.6593, 0.0012], ["Si", 0.8357, 0.1667, 0.0029], ["C", 0.1644, 0.6671, 0.0116], ["C", 0.3297, 0.9967, 0.0096], ["C", 0.166, 0.166, 0.0122], ["C", 0.3372, 0.5036, 0.0131], ["C", 0.4985, 0.8316, 0.0148], ["C", 0.4999, 0.3313, 0.0136], ["C", 0.6687, 0.6644, 0.015], ["C", 0.8299, 0.9972, 0.0155], ["C", 0.666, 0.1635, 0.0157], ["C", 0.833, 0.4957, 0.0147], ["C", 0.9969, 0.8324, 0.0132], ["C", 0.0015, 0.3338, 0.0154], ["Si", 0.1664, 0.6672, 0.055], ["Si", 0.3321, 0.9988, 0.0545], ["Si", 0.1668, 0.1665, 0.0554], ["Si", 0.3343, 0.5013, 0.0557], ["Si", 0.4994, 0.8331, 0.0564], ["Si", 0.4997, 0.3328, 0.0559], ["Si", 0.667, 0.666, 0.0567], ["Si", 0.8325, 0.9993, 0.057], ["Si", 0.6662, 0.1657, 0.0568], ["Si", 0.8334, 0.4989, 0.0565], ["Si", 0.9998, 0.8333, 0.0558], ["Si", 0.0003, 0.334, 0.0567], ["C", 0.1667, 0.5, 0.0702], ["C", 0.3333, 0.8333, 0.0702], ["C", 0.1667, 1.0, 0.0702], ["C", 0.3333, 0.3333, 0.0702], ["C", 0.5, 0.6667, 0.0702], ["C", 0.5, 0.1667, 0.0702], ["C", 0.6667, 0.5, 0.0702], ["C", 0.8333, 0.8333, 0.0702], ["C", 0.6667, 1.0, 0.0702], ["C", 0.8333, 0.3333, 0.0702], ["C", 0.0, 0.6667, 0.0702], ["C", 0.0, 0.1667, 0.0702], ["Si", 0.1667, 0.5, 0.1124], ["Si", 0.3333, 0.8333, 0.1124], ["Si", 0.1667, 1.0, 0.1124], ["Si", 0.3333, 0.3333, 0.1124], ["Si", 0.5, 0.6667, 0.1124], ["Si", 0.5, 0.1667, 0.1124], ["Si", 0.6667, 0.5, 0.1124], ["Si", 0.8333, 0.8333, 0.1124], ["Si", 0.6667, 1.0, 0.1124], ["Si", 0.8333, 0.3333, 0.1124], ["Si", 0.0, 0.6667, 0.1124], ["Si", 0.0, 0.1667, 0.1124], ["C", 0.1667, 0.6667, 0.1265], ["C", 0.3333, 0.0, 0.1265], ["C", 0.1667, 0.1667, 0.1265], ["C", 0.3333, 0.5, 0.1265], ["C", 0.5, 0.8333, 0.1265], ["C", 0.5, 0.3333, 0.1265], ["C", 0.6667, 0.6667, 0.1265], ["C", 0.8333, 0.0, 0.1265], ["C", 0.6667, 0.1667, 0.1265], ["C", 0.8333, 0.5, 0.1265], ["C", 0.0, 0.8333, 0.1265], ["C", 0.0, 0.3333, 0.1265], ["Si", 0.1667, 0.6667, 0.1687], ["Si", 0.3333, 0.0, 0.1687], ["Si", 0.1667, 0.1667, 0.1687], ["Si", 0.3333, 0.5, 0.1687], ["Si", 0.5, 0.8333, 0.1687], ["Si", 0.5, 0.3333, 0.1687], ["Si", 0.6667, 0.6667, 0.1687], ["Si", 0.8333, 0.0, 0.1687], ["Si", 0.6667, 0.1667, 0.1687], ["Si", 0.8333, 0.5, 0.1687], ["Si", 0.0, 0.8333, 0.1687], ["Si", 0.0, 0.3333, 0.1687], ["C", 1.0, 0.5, 0.1826], ["C", 0.1667, 0.8333, 0.1826], ["C", 0.0, 0.0, 0.1826], ["C", 0.1667, 0.3333, 0.1826], ["C", 0.3333, 0.6667, 0.1826], ["C", 0.3333, 0.1667, 0.1826], ["C", 0.5, 0.5, 0.1826], ["C", 0.6667, 0.8333, 0.1826], ["C", 0.5, 1.0, 0.1826], ["C", 0.6667, 0.3333, 0.1826], ["C", 0.8333, 0.6667, 0.1826], ["C", 0.8333, 0.1667, 0.1826], ["Si", 1.0, 0.5, 0.2249], ["Si", 0.1667, 0.8333, 0.2249], ["Si", 0.0, 0.0, 0.2249], ["Si", 0.1667, 0.3333, 0.2249], ["Si", 0.3333, 0.6667, 0.2249], ["Si", 0.3333, 0.1667, 0.2249], ["Si", 0.5, 0.5, 0.2249], ["Si", 0.6667, 0.8333, 0.2249], ["Si", 0.5, 1.0, 0.2249], ["Si", 0.6667, 0.3333, 0.2249], ["Si", 0.8333, 0.6667, 0.2249], ["Si", 0.8333, 0.1667, 0.2249], ["C", 0.1667, 0.6667, 0.239], ["C", 0.3333, 0.0, 0.239], ["C", 0.1667, 0.1667, 0.239], ["C", 0.3333, 0.5, 0.239], ["C", 0.5, 0.8333, 0.239], ["C", 0.5, 0.3333, 0.239], ["C", 0.6667, 0.6667, 0.239], ["C", 0.8333, 0.0, 0.239], ["C", 0.6667, 0.1667, 0.239], ["C", 0.8333, 0.5, 0.239], ["C", 0.0, 0.8333, 0.239], ["C", 0.0, 0.3333, 0.239], ["H", 0.1667, 0.6667, 0.2628], ["H", 0.3333, 0.0, 0.2628], ["H", 0.1667, 0.1667, 0.2628], ["H", 0.3333, 0.5, 0.2628], ["H", 0.5, 0.8333, 0.2628], ["H", 0.5, 0.3333, 0.2628], ["H", 0.6667, 0.6667, 0.2628], ["H", 0.8333, 0.0, 0.2628], ["H", 0.6667, 0.1667, 0.2628], ["H", 0.8333, 0.5, 0.2628], ["H", 0.0, 0.8333, 0.2628], ["H", 0.0, 0.3333, 0.2628], ["Si", 0.5158, 0.483, 0.7864], ["O", 0.8059, 0.6511, 0.6468], ["O", 0.1012, 0.1882, 0.8661], ["O", 0.166, 0.8528, 0.6476], ["O", 0.7807, 0.438, 0.8798], ["Si", 0.3126, 0.1258, 0.6869], ["Si", 0.6841, 0.1696, 0.951], ["O", 0.9926, 0.4837, 0.9629], ["O", 0.111, 0.7703, 0.8124], ["O", 0.544, 0.1692, 0.8711], ["O", 0.6745, 0.3055, 0.9654], ["O", 0.3789, 0.5066, 0.7805], ["Si", 0.6507, 0.2953, 0.8948], ["O", 0.141, 0.4301, 0.9032], ["O", 0.3418, 0.9958, 0.6953], ["O", 0.1388, 0.5183, 0.8049], ["Ti", 0.5678, 0.8352, 0.7372], ["O", 0.8658, 0.8568, 0.6931], ["O", 0.5999, 0.9689, 0.8153], ["O", 0.8763, 0.8181, 0.8005], ["O", 0.7292, 0.2524, 0.8299], ["O", 0.4957, 0.3409, 0.8047], ["O", 0.69, 0.3712, 0.6512], ["O", 0.1681, 0.3606, 0.9648], ["O", 0.5363, 0.6837, 0.917], ["Si", 0.5646, 0.3778, 0.7215], ["O", 0.9671, 0.1468, 0.6931], ["O", 0.5079, 0.9154, 0.9006], ["O", 0.9606, 0.9927, 0.964], ["N", 0.4057, 0.2845, 0.704], ["O", 0.5115, 0.7947, 0.6978], ["Si", 0.2225, 0.9415, 0.82], ["Si", 0.1572, 0.6532, 0.8254], ["Si", 0.9891, 0.0133, 0.6825], ["O", 0.2066, 0.7099, 0.6878], ["Si", 0.7958, 0.6592, 0.8164], ["O", 0.9573, 0.8034, 0.7472], ["Si", 0.6776, 0.0385, 0.8958], ["O", 0.3352, 0.7504, 0.8261], ["N", 0.7141, 0.1992, 0.9136], ["Si", 0.1409, 0.2761, 0.8975], ["N", 0.4497, 0.9244, 0.6509], ["Si", 0.8628, 0.863, 0.7664], ["O", 0.0541, 0.5917, 0.8551], ["O", 0.3467, 0.1918, 0.961], ["Si", 0.9574, 0.7308, 0.9375], ["O", 0.8317, 0.638, 0.9643], ["O", 0.109, 0.3062, 0.7716], ["Si", 0.0446, 0.5705, 0.6823], ["Si", 0.7643, 0.5222, 0.6709], ["Si", 0.9221, 0.5965, 0.8732], ["N", 0.5407, 0.0054, 0.9611], ["Si", 0.886, 0.0607, 0.9423], ["O", 0.3581, 0.5184, 0.7045], ["Si", 0.4384, 0.8767, 0.8019], ["O", 0.6176, 0.2007, 0.7737], ["O", 0.7534, 0.0636, 0.8636], ["N", 0.8404, 0.1704, 0.9639], ["O", 0.2717, 0.9481, 0.8552], ["O", 0.1527, 0.3315, 0.651], ["Si", 0.9976, 0.2797, 0.6716], ["O", 0.3226, 0.08, 0.9079], ["Si", 0.7407, 0.1067, 0.8292], ["O", 0.3515, 0.2222, 0.8567], ["Si", 0.2092, 0.199, 0.8394], ["O", 0.3669, 0.6565, 0.6468], ["Si", 0.695, 0.1924, 0.7434], ["O", 0.3527, 0.7018, 0.962], ["O", 0.236, 0.3422, 0.8227], ["O", 0.6534, 0.8103, 0.9657], ["O", 0.5739, 0.457, 0.7534], ["O", 0.0143, 0.5309, 0.6465], ["Ti", 0.8291, 0.7141, 0.7184], ["O", 0.862, 0.2093, 0.6485], ["N", 0.0021, 0.1829, 0.9199], ["O", 0.8623, 0.2495, 0.753], ["O", 0.8799, 0.1469, 0.808], ["O", 0.8546, 0.6733, 0.851], ["N", 0.9071, 0.5905, 0.6951], ["O", 0.4897, 0.492, 0.6482], ["O", 0.2937, 0.3073, 0.9119], ["Ti", 0.6618, 0.3298, 0.8031], ["O", 0.7398, 0.9674, 0.921], ["Ti", 0.041, 0.3675, 0.9389], ["O", 0.1443, 0.0566, 0.6955], ["Si", 0.5033, 0.8026, 0.6626], ["O", 0.5308, 0.5129, 0.9638], ["O", 0.9311, 0.0351, 0.7621], ["Si", 0.2167, 0.4262, 0.7949], ["O", 0.3296, 0.1645, 0.6504], ["O", 0.9853, 0.6609, 0.907], ["O", 0.6552, 0.8399, 0.6467], ["O", 0.6402, 0.0298, 0.7323], ["O", 0.6531, 0.5216, 0.6983], ["Si", 0.3694, 0.0966, 0.8731], ["Si", 0.2902, 0.8671, 0.671], ["O", 0.661, 0.2954, 0.7213], ["Ti", 0.6584, 0.668, 0.9396], ["O", 0.1616, 0.0555, 0.818], ["Si", 0.9412, 0.1833, 0.7737], ["O", 0.6271, 0.6145, 0.8084], ["O", 0.8497, 0.7829, 0.9229], ["O", 0.8042, 0.5227, 0.8011], ["O", 0.3649, 0.9816, 0.7998], ["N", 0.7053, 0.7758, 0.746], ["O", 0.4497, 0.8124, 0.7698], ["Si", 0.3783, 0.2329, 0.926], ["O", 0.0301, 0.4151, 0.6926], ["Ti", 0.5051, 0.827, 0.9371], ["Ti", 0.3516, 0.4094, 0.6788], ["O", 0.993, 0.0092, 0.6468], ["O", 0.5495, 0.336, 0.9156], ["O", 0.1062, 0.8117, 0.9586]]}, "definitions": "The barrier for holes is the channel's valence edge less the insulator's, and that for electrons is the insulator's conduction edge less the channel's. By our own rule, the glass's valence edge passes over one filled level for every 20 anions, which in oxides usually puts it 0.2 to 0.7 eV under the highest, and with nitrogen can put it further. Its conduction edge passes over up to as many empty levels that are spread over fewer than ten atoms.", "run_times": ["r²SCAN and HSE06 on the channel's crystal (8 atoms): 8 s on 16 vCPUs (Intel Xeon).", "melt, quench and vibrations of the glass with PET-MAD, 6 runs (116 atoms): 2,561 to 2,648 s each on 4 vCPUs (AMD EPYC).", "r²SCAN relaxation of the glass in the DFT code, 6 runs (116 atoms): 139 to 370 s each on 16 vCPUs (Intel Xeon).", "levels of the glass in the DFT code, once with HSE06 and twice with dielectric-dependent PBE0, 6 runs (116 atoms): 276 to 743 s each on 16 vCPUs (Intel Xeon).", "melt and quench of the insulator on the channel with PET-MAD, 10 runs (281 atoms): 1,237 to 2,406 s each on 16 vCPUs (AMD EPYC).", "r²SCAN relaxation of the stack in the DFT code, 10 runs (377 atoms): 210 to 534 s each on 16 vCPUs (Intel Xeon)."]}